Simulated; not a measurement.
{"formula": "La2CuIrO6", "space_group": "P-1", "property": "magnetic ground state among collinear orders", "method": {"name": "r²SCAN", "program": "The DFT code, and the DFT code for spin–orbit coupling, in r²SCAN's locally collinear form", "known_error": "On oxides and halides that come out as metals without a U in our tests, it told rightly whether a magnet has a net moment or is an antiferromagnet in 25 of 44, and gave moments to 32 of 38 that have no magnetic order. Its competing phases and elements may have used any of our builds. Put on one zero, their energies agreed within 0.13 meV per atom in nine of ten, but about one magnetic run in fifty ended in another state."}, "notes": ["The moments are spins alone, and a site's is that within a sphere whose radius is about 0.4 of its atom's shortest bond. That holds only a third to three quarters of a 4d or 5d ion's spin.", "A label such as Cu1 counts that element's sites, in the structure's order.", "The values with spin–orbit coupling rest on a further run, with no atom moved and the spins started along c. All the others leave it out.", "r²SCAN binds monovalent Cu in oxides too weakly against divalent Cu and the metal, by about 0.1 eV for each Cu atom in our test against measurement. So it makes Cu₂O unstable against CuO and Cu, though the real one is stable.", "The ground state's two gaps alone don't show whether spin–orbit coupling has inverted the bands.", "Without a U, r²SCAN can turn an insulating oxide or halide with moments into a metal.", "The magnetic orders were compared without spin–orbit coupling, which is strong on Ir, and can change which is lowest.", "r²SCAN can give a metal moments that are too large, or that the real one lacks, and can choose the wrong order."], "caution": "Some of these results are doubtful; see the notes after them.", "values": {"magnetic_order": "ferromagnetic", "kind_of_order_is_decided_in_this_method": true, "net_moment_μB_per_formula_unit": 2.0, "magnetisation_T": 0.19, "site_moments_μB": {"Cu1": 0.59, "Cu2": 0.59, "Ir1": 0.52, "Ir2": 0.55, "O1": 0.12, "O2": 0.1, "O3": 0.09, "O4": 0.1, "O5": 0.12, "O6": 0.11}, "spin_polarisation_at_fermi_level_percent": -100, "whole_band_gap_of_the_insulating_spin_eV": 2.57, "with_spin_orbit": {"sizes_of_spin_moments_μB": {"Cu": 0.6, "Ir": 0.37}, "net_spin_moment_μB_per_formula_unit": 1.55}, "without_it_on_the_same_k_points": {"sizes_of_spin_moments_μB": {"Cu": 0.59, "Ir": 0.54}, "net_spin_moment_μB_per_formula_unit": 2.0}, "list_of_orders": [{"order": "parallel spins", "energy_meV_per_magnetic_atom": 0}, {"order": "spins opposed in none of the Cu1–Ir1 pairs at 3.86 Å, none of the Cu2–Ir2 pairs at 3.86 Å, none of the Cu1–Ir2 pairs at 3.97 Å and half at 4.10 Å", "energy_meV_per_magnetic_atom": 11.8}, {"order": "spins opposed in half of the Cu1–Ir1 pairs at 3.86 Å, half of the Cu2–Ir2 pairs at 3.86 Å, none of the Cu1–Ir2 pairs at 3.97 Å and none at 4.10 Å", "energy_meV_per_magnetic_atom": 17.2}]}, "structure": {"cell": {"a": 5.586, "b": 5.826, "c": 7.729, "alpha": 90.16, "beta": 90.07, "gamma": 91.72}, "sites": [["La", "2i", 0.0108, 0.4355, 0.2503], ["La", "2i", 0.4833, 0.937, 0.2507], ["Cu", "1a", 0, 0, 0], ["Cu", "1h", 0.5, 0.5, 0.5], ["Ir", "1b", 0, 0, 0.5], ["Ir", "1e", 0.5, 0.5, 0], ["O", "2i", 0.0918, 0.9815, 0.7523], ["O", "2i", 0.1815, 0.7157, 0.4513], ["O", "2i", 0.2098, 0.6883, 0.045], ["O", "2i", 0.3016, 0.196, 0.4546], ["O", "2i", 0.3074, 0.2089, 0.0495], ["O", "2i", 0.4088, 0.4778, 0.7469]], "relaxed_in": "r²SCAN", "starting_structure": "a calculated one from the Open Quantum Materials Database"}, "ground_state": {"method": "r²SCAN", "program": "The DFT code, and the DFT code for spin–orbit coupling, in r²SCAN's locally collinear form", "energy_above_hull_meV_per_atom": 22}, "notes_on_the_results": {"notes": ["By their coarse meshes of k-points, the list's energies can be several meV off.", "The polarisation is averaged over about 0.1 eV, and is negative since it favours the minority spin.", "Another structure of this formula, one built by analogy with a form of La₂CuSnO₆, in space group P2_1/m, lies 6 meV per atom below the crystal.", "The pairs that O bridges at over 140° are Cu–O–Ir at 3.86 to 4.10 Å (149 to 151°).", "This is the lowest state found from 34 collinear starts. The list's distances and energies, per Cu or Ir atom, are from rougher runs with fewer k-points, on the structure relaxed from parallel spins. With the two compared states relaxed and with the full k-points, the best other state lies 5.4 meV per Cu or Ir atom higher. The list leaves out further states, from +23 up.", "The best other state, which lay at +11.8 meV per Cu or Ir atom in the rougher runs, has relaxed into a structure that differs from the ground state's by a strain of up to 3.1% and shifts of up to 0.07 Å. A start with parallel spins that is relaxed from there reaches no clearly lower form.", "It is a half-metal, with its gap in the majority spin.", "The run with the coupling has a gap of 0.15 eV, and the ground state has none without it, where one under 0.05 eV counts as none. With the coupling, single spins ended up to 46° from their starting order and axis, so its changes include that.", "With spin–orbit coupling, Ir's spin density can point many ways within each atom, and r²SCAN has no unique form for that. The run with it takes the locally collinear form, which follows the spin's direction at each point. The gap and Ir's spin can depend strongly on that choice, and on the code. The projected form, which is the DFT code's default and takes only the spin along one axis, tends to give narrower gaps, and the multicollinear form wider ones. None is known to be the most accurate.", "The integral of the spin density's size, whatever its direction, is 1.94 μB per formula unit with the coupling and 2.11 without it."]}}